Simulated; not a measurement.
{"formula": "Li2AuGe", "space_group": "F-43m", "property": "optical response and colour of a metal", "method": {"name": "r²SCAN", "program": "dft", "known_error": "In our tests on 21 metals, its reflectance near 633 nm missed the measured one by 4 percentage points in the median, but by 19 to 28 in copper, TiN and AuAl₂, and in an earlier test by 38 in VN."}, "notes": ["The spectrum is that of independent particles, without local fields or spin–orbit coupling. The free electrons' damping isn't calculated, but taken as 0.1 eV. The transitions between bands are smeared by 0.1 eV, and their lifetimes, which would smooth peaks and dips, are left out.", "A reflectance is a flat surface's at normal incidence, and the colour is that of its mirror reflection in daylight. They and ε are means over polarisations. The film is free-standing and has that mean ε, and the sunlight is AM1.5G. The sphere is far smaller than the wavelength, and a value for a range is a mean over photon energy. The dip is the lowest clear local minimum from 390 to 750 nm, and its place is only rough.", "r²SCAN puts the filled d bands of Au too high, so any transitions from them begin too low, in a true metal by some tenths of an eV.", "The lowest plasmon is taken as the first energy at which ε₁ rises through zero with an ε₂ under 2, or under 5 if that zero is sharp. The strongest peak of energy loss can lie far higher."], "values": {"unscreened_plasma_energy_of_free_electrons_eV": 6.84, "lowest_plasmon_eV": 2.39, "interband_onset_eV": null, "width_of_clear_window_above_plasmon_eV": 0.0, "reflectance_percent": {"450 nm": 20, "550 nm": 52, "633 nm": 79, "650 nm": 81}, "permittivity_at_633_nm": {"ε1": -6.7, "ε2": 2.5}, "dip_in_reflectance": {"wavelength_nm": 490, "reflectance_percent": 9}, "interband_ε2": {"0.5 eV": 13, "0.75 eV": 10, "1 eV": 18, "1.25 eV": 7.3, "1.5 eV": 3.9, "2 eV": 1.8, "3 eV": 6.1, "5 eV": 12}, "plasmonic_quality_−ε1/ε2_at_633_nm": 2.7, "colour_CIELAB": {"L*": 76, "a*": 23, "b*": 44, "C*": 50}, "sunlight_absorbed_by_an_opaque_piece_percent": 31, "daylight_through_a_10_nm_film_percent": 78, "absorption_of_a_small_sphere_in_water_um2_per_um3": {"400 to 700 nm": 34, "700 to 1350 nm": 3.3}, "mean_interband_ε2_from_800_to_2500_nm": 10}, "structure": {"cell": {"a": 6.176}, "sites": [["Li", "4a", 0, 0, 0], ["Li", "4c", 0.25, 0.25, 0.25], ["Au", "4b", 0.5, 0.5, 0.5], ["Ge", "4d", 0.75, 0.75, 0.75]], "relaxed_in": "r²SCAN", "starting_structure": "a measured one from the Crystallography Open Database"}, "ground_state": {"method": "r²SCAN", "program": "dft", "energy_above_hull_meV_per_atom": 0, "magnetic_order": "none"}, "notes_on_the_results": {"notes": ["With the transitions between bands, the lowest plasmon lies at 2.39 eV, where the mean ε₁ rises through zero and ε₂, with the free electrons' part, is 1.7.", "Up to 8 eV, the mean ε₂ of the transitions between bands has local peaks of 18 at 1.0 eV and 12 at 4.4 eV. It is already over 1 at 0.3 eV, the lowest energy that is looked at, so no onset is given. It is over 1 at the plasmon, so no clear window, in which it would stay under 1, opens there.", "Between 0.5 and 5 eV, a small sphere of it in water absorbs with its most prominent peak at 2.16 eV, where its cross-section for each volume is 118 μm² per μm³ and ε is −3.4 + 2.0i. The sphere's plasmon needs ε₁ near −3.5 and a small ε₂."]}, "run_times": {"this_property": ["r²SCAN single point with independent-particle optics (4 atoms, 1,024 k-points, 19 empty bands): 20 s on 4 vCPUs (AMD EPYC)."]}}